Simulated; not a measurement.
{"formula": "La4IrPS2", "space_group": "P2/m", "property": "orbital make-up of the electronic states", "method": {"name": "r²SCAN+rVV10, with Löwdin's projections of the states", "program": "our DFT code", "known_error": "In our tests on 61 crystals, our DFT code and VASP agreed within 0.05 eV on a centre and 1 point on a share nine times in ten, but another choice of orbitals often changes a share by 10 to 60% of itself, and typically moves a centre by 0.1 eV, or by 0.3 for an early metal's d and 0.7 for a metal's p."}, "notes": ["Our DFT code projects the states on free atoms' orbitals, made orthogonal by Löwdin's method, and our own script averages over energy, so counts and shares are approximate.", "A shell's centre is the mean energy of the middle 80% of its filled states, over all its element's atoms, and its marks are the means around their 10% and 90% points. Its count includes its share of the bonds, so a formally empty shell has one too.", "Energies are from the Fermi level, and states are counted down to −12 eV, or −17 for La 5d, P 3p and S 3p. A shell may have gaps between its marks, so its centre is a mean and needn't be a level. Weight in a distant band can pull a mark far out, and the centre too.", "Densities of states are of both spins, and are converged to about 5%, except beside narrow peaks and in dips. Those at the Fermi level are averaged over about 0.1 eV, so beside a steep edge they take in its tail.", "The rest of the states lies in shells that aren't named, such as most elements' outer s, or in no orbital, as between the atoms. Most metals' empty p shells aren't projected on, so their neighbours' counts and shares take in part of that weight.", "The d shell of La is wide enough to take in part of the neighbours' states, so its weight in the filled states and at the Fermi level can be too high.", "The f shell of La is empty in the free atom, so its count is mixed in from other states, and its weight in the filled states and at the Fermi level depends much on the projection.", "These states are calculated without spin–orbit coupling, which would split Ir 5d."], "structure": {"cell": {"a": 7.306, "b": 4.177, "c": 7.304, "beta": 108.11}, "sites": [["La", "2m", 0.2426, 0, 0.7644], ["La", "2n", 0.2462, 0.5, 0.2433], ["Ir", "1a", 0, 0, 0], ["P", "1e", 0.5, 0.5, 0], ["S", "1f", 0, 0.5, 0.5], ["S", "1g", 0.5, 0, 0.5]], "relaxed_in": "r²SCAN+rVV10", "starting_structure": "a calculated one from the Alexandria database"}, "values": {"filled_shells": {"La 5d": {"electrons_per_atom": 2.0, "centre_eV": -3.08, "lower_mark_eV": null, "upper_mark_eV": -0.2}, "La 4f": {"electrons_per_atom": 0.2, "centre_eV": -2.5, "lower_mark_eV": -4.2, "upper_mark_eV": -0.7}, "Ir 5d": {"electrons_per_atom": 8.0, "centre_eV": -2.69, "lower_mark_eV": -3.3, "upper_mark_eV": -2.1}, "P 3p": {"electrons_per_atom": 3.8, "centre_eV": -2.47, "lower_mark_eV": -3.4, "upper_mark_eV": -2.0}, "S 3p": {"electrons_per_atom": 4.6, "centre_eV": -4.23, "lower_mark_eV": -4.8, "upper_mark_eV": -2.9}}, "states_at_the_fermi_level_per_eV_per_atom": 0.75, "mean_states_per_eV_per_atom_in_ranges_from_the_fermi_level": {"−1.5 to 0 eV": 0.17, "−0.3 to 0 eV": 0.57, "0 to 0.3 eV": 0.74, "0 to 1.5 eV": 0.7}, "shares_at_the_fermi_level_percent": {"La 5d": 74, "La 4f": 6, "Ir 5d": 5, "S 3p": 2, "P 3p": 2, "the rest": 11}, "states_at_the_fermi_level_per_eV_per_atom_of_its_element": {"La 5d": 1.11, "La 4f": 0.097, "Ir 5d": 0.3, "P 3p": 0.11, "S 3p": 0.058}}, "ground_state": {"method": "r²SCAN+rVV10", "program": "our DFT code", "energy_above_hull_meV_per_atom": 68, "magnetic_order": "none"}, "notes_on_the_results": {"notes": ["Part of La 5d lies far down, among the s bands, which pull its lower mark down to −7.4 eV, so that isn't given as a value.", "Within 1.5 eV of the Fermi level the density of states, per eV and atom and averaged over about 0.1 eV, is highest (1.00) at the upper end of that range. Unaveraged, it is under 0.002, as in a gap or a very light band, from about −1.82 to −0.72 eV."]}, "run_times": {"this_property": ["Our DFT code, r²SCAN+rVV10 single point with density of states (8 atoms, 225 k-points, 1,600-point k-mesh for the density of states): 33 s on 16 vCPUs (AMD EPYC)."]}}